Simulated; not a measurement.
{"formula": "Mg8ZnN6", "space_group": "P6_3/mcm", "property": "Seebeck coefficient against doping and temperature", "of": {"carriers": "holes"}, "method": {"name": "Boltzmann equation at a constant relaxation time, on HSE06's bands with spin–orbit coupling, as our own script fitted them to its levels and r²SCAN's", "program": "The DFT code and BoltzTraP2 26.3.1", "known_error": "In our only tests with gaps over 1 eV in r²SCAN, on three oxides and TiCoSb, whose gaps reach 2.2 eV, it fell short of all 14 measured coefficients, typically by a third. Our checks add no k-points between the lines that a note describes, so a value can occasionally be off by several times what they show, above all where many bands cross near an edge, as in a supercell."}, "notes": ["Each mass is that of one parabolic band with as many holes and the same conductivity or Seebeck coefficient.", "While one sign of carrier conducts, the coefficient depends on how the relaxation time changes with energy, and not on its length. The second set of values has scattering in proportion to the density of states, which in doped crystals missed measurements by more, nearly always falling short, and sometimes had the wrong sign.", "Doping only moves the Fermi level in the static crystal's bands, which is crude at 10²¹ per cm³. Phonon drag and polarons are left out, and whether the crystal can be so doped or so heated isn't calculated.", "The remaining notes are on the crystal's structure and ground state.", "The gap in r²SCAN is typically 20 to 30% too narrow, by our tests."], "caution": "Some of these results are doubtful; see the notes after them.", "structure": {"cell": {"a": 5.941, "c": 12.168}, "sites": [["Mg", "4c", "1/3", "2/3", 0.25], ["Mg", "12k", 0.3288, 0, 0.0796], ["Zn", "2a", 0, 0, 0.25], ["N", "2b", 0, 0, 0], ["N", "4d", "1/3", "2/3", 0], ["N", "6g", 0.3304, 0, 0.25]], "relaxed_in": "r²SCAN", "starting_structure": "a calculated one from the Alexandria database"}, "values": {"net_doping_per_cm3": [1e+18, 1e+19, 1e+20, 1e+21], "seebeck_coefficient_microvolt_per_K": {"300 K": [693, 494, 296, 103], "600 K": [752, 553, 355, 157], "900 K": [784, 585, 387, 188]}, "seebeck_coefficient_with_scattering_by_density_of_states_microvolt_per_K": {"300 K": [671, 473, 280, 98], "600 K": [740, 542, 344, 148], "900 K": [771, 572, 374, 175]}, "seebeck_coefficient_by_axis_microvolt_per_K": {"a": {"300 K": [693, 495, 296, 103], "600 K": [751, 553, 354, 157], "900 K": [783, 584, 386, 187]}, "c": {"300 K": [null, null, null, null], "600 K": [null, null, null, null], "900 K": [null, null, null, 268]}}, "conductivity_over_relaxation_time_1e18_per_ohm_m_s": {"300 K": [0.015, 0.15, 1.5, 15], "600 K": [0.015, 0.15, 1.5, 15], "900 K": [0.015, 0.15, 1.4, 14]}, "conductivity_over_relaxation_time_by_axis_1e18_per_ohm_m_s": {"a": {"300 K": [0.022, 0.22, 2.2, 23], "600 K": [0.022, 0.22, 2.2, 22], "900 K": [0.022, 0.22, 2.2, 21]}, "c": {"300 K": [null, null, null, null], "600 K": [null, null, null, null], "900 K": [null, null, null, 0.45]}}, "fermi_level_below_the_valence_band_top_eV": {"300 K": [-0.14, -0.08, -0.02, 0.08], "600 K": [-0.33, -0.21, -0.09, 0.06], "900 K": [-0.54, -0.36, -0.18, 0.03]}, "conductivity_mass_in_electron_masses": {"300 K": [1.9, 1.9, 1.9, 1.8], "600 K": [1.9, 1.9, 1.9, 1.9], "900 K": [1.9, 1.9, 1.9, 2.0]}, "seebeck_mass_in_electron_masses": {"300 K": [4.7, 4.7, 4.6, 3.7], "600 K": [3.7, 3.7, 3.6, 3.3], "900 K": [3.2, 3.2, 3.1, 2.9]}, "highest_power_factor_over_relaxation_time_1e10_W_per_m_K2_s": {"300 K": 19, "600 K": 37, "900 K": 50}, "doping_at_that_power_factor_per_cm3": {"300 K": 5e+20, "600 K": 9e+20, "900 K": 1e+21}, "seebeck_coefficient_at_that_power_factor_microvolt_per_K": {"300 K": 165, "600 K": 170, "900 K": 188}, "gap_of_these_bands_eV": 2.18}, "ground_state": {"method": "r²SCAN", "program": "dft", "energy_above_hull_meV_per_atom": 51, "magnetic_order": "none"}, "notes_on_the_results": {"notes": ["The bands are r²SCAN's, corrected by a fit to HSE06's own levels at 36 k-points. Near the edges the fit misses a point that is left out of it by about 4 meV, on average.", "The bands have a gap of 2.18 eV, against a gap of 1.52 eV in r²SCAN with spin–orbit coupling.", "The sums count the calculated bands' states within 1.2 eV of the band edges, with BoltzTraP2's limit on the Fermi function's argument (fd._FD_XMAX) set to 60. For the second set, our script finds the mean squared velocity at each energy in bins of 0.005 meV, on up to eight randomly shifted k-meshes.", "BoltzTraP2 interpolated the bands from 126 k-points that symmetry leaves distinct, and misses further points near the edges by about 1 meV. The crystal's lattice planes lie up to 12.2 Å apart, so each k-point near a band edge was put on a line of 12 across the zone, at right angles to those planes. As a check, the sums were repeated with lines of half as many, and with a Fourier series that is smoother from one line to the next, each time with other random shifts. That changes the given tables of Seebeck coefficients and conductivities by 4% or less, with a coefficient's size taken as at least 86 μV/K and at most 500. The values along an axis are null wherever it conducts under 2% as well as the best, since the fit's errors of a few meV can exceed the bands' own dispersion along it.", "The values without an axis are for grains of all orientations side by side. It can conduct under 5% as well along c as it does at best, so the coefficient there is of little use.", "The highest power factor is sought among the dopings of 10¹⁷ to 10²¹ per cm³ that give the coefficient the carriers' own sign, and leave the Fermi level within 0.5 eV of the gap. At 900 K it is still rising at one of those limits."]}, "run_times": {"this_property": ["r²SCAN+SOC single point with band energies, 4 runs (30 atoms, 32 k-points): from 16 s (bands at 16 k-points) to 72 s (bands at 45 k-points) on 16 vCPUs, summing to 2.1 min.", "Gaussian-process model of a hybrid's correction to the bands, 3 runs: 1 to 2 s each on 4 vCPUs (Intel Xeon), summing to 4 s.", "HSE06+SOC single point with band energies, 5 runs (30 atoms, 18 k-points, bands at 6 k-points, light settings): 91 s to 2.1 min each on 32 vCPUs, summing to 9.3 min.", "r²SCAN+SOC single point with band energies (30 atoms, 32 k-points, bands at 67 k-points): 1.8 min on 16 vCPUs (Intel Xeon).", "BoltzTraP2, band interpolation and Boltzmann transport, 3 runs (30 atoms, 14 bands): from 10 s to 12 s (both of those: 126 irreducible k-points) on 4 vCPUs (AMD EPYC), summing to 34 s.", "Together these used 6.0 vCPU-hours."]}}